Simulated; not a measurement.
{"formula": "Na4SnO3", "space_group": "Cc", "property": "second-order optical susceptibility", "method": {"name": "r²SCAN perturbation theory to third order, for the electrons at low frequency with the ions held", "program": "The DFT code, with our own scripts for the figures over directions", "known_error": "In our tests on 17 crystals with gaps over 1.5 eV in r²SCAN, a main entry was typically 15% from the one measured with infrared light and at worst 3 times it, in NaNO₂, and small entries were far rougher."}, "notes": ["The response has local fields but no excitons, and keeps r²SCAN's own gap, which is about 2.1 eV on its k-mesh, though a mesh can miss the band edges.", "d is half of χ⁽²⁾, in Voigt's notation with x along a, y along b and z normal to both. Symmetry, and Kleinman's at low frequency, gives the entries that aren't listed, and all change sign in the inverted crystal.", "A powder's d is Kurtz and Perry's root mean square over orientations, which ignores phase matching. The largest d is a size, without its sign.", "Where a cation has a lone pair, as Pb, Bi and Sn can, r²SCAN can greatly overstate the polar distortion, as it did in PbTiO₃ and Sn₂P₂S₆.", "The values leave out spin–orbit coupling.", "The remaining notes are on the crystal's structure and ground state.", "The gap in r²SCAN is typically 20 to 30% too narrow, by our tests."], "structure": {"cell": {"a": 5.785, "b": 16.627, "c": 5.852, "beta": 110.08}, "sites": [["Na", "4a", 0, 0.0338, 0], ["Na", "4a", 0.017, 0.4565, 0.0328], ["Na", "4a", 0.0184, 0.2467, 0.0049], ["Na", "4a", 0.4681, 0.3591, 0.0601], ["Sn", "4a", 0.0209, 0.3574, 0.5039], ["O", "4a", 0.222, 0.3396, 0.283], ["O", "4a", 0.2541, 0.4343, 0.7408], ["O", "4a", 0.2773, 0.0623, 0.7907]], "relaxed_in": "r²SCAN", "starting_structure": "a calculated one from the Materials Project"}, "values": {"powder_d_pm_per_V": 6.01, "largest_d_with_pump_and_harmonic_polarised_alike_pm_per_V": 14.3, "light_polarised_for_that_d": "at θ = 53° from z and φ = 180° from x", "d_pm_per_V": {"d31": -8.03, "d13": 4.03, "d11": 3.55, "d32": 1.56, "d33": 1.13, "d12": -0.89}, "refractive_indices_for_light_polarised": {"at θ = 60° from z and φ = 180° from x": 1.844, "along b": 1.865, "at θ = 30° from z and φ = 0° from x": 1.89}, "miller_ratio_pm_per_V": 0.392}, "ground_state": {"method": "r²SCAN", "program": "dft", "energy_above_hull_meV_per_atom": 0, "magnetic_order": "none"}, "notes_on_the_results": {"notes": ["Miller's ratio is the powder's d over the cube of the mean linear susceptibility. The run bounds its own numerical error at 0.03 pm/V in an entry of d."]}, "run_times": {"this_property": ["r²SCAN DFPT Raman tensors and χ⁽²⁾ with their ground state (16 atoms, 4×4×4 k-mesh, further k-points of its own for the field's response): 1.7 min on 16 vCPUs (AMD EPYC)."]}}